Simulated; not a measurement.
{"formula": "ZnMnTeSe", "space_group": "R3m", "property": "band gap and magnetic moments under pressure", "method": {"name": "r²SCAN+rVV10, from cells of slightly less and more volume with the shape and atoms relaxed, at 0 K", "program": "dft", "known_error": "In our tests of r²SCAN on nine mostly stiff crystals without moments, the gap's dE/d ln V was on average 1.0 eV from the measured one and its dE/dP 7 meV per GPa, though a soft crystal's error per GPa can be many times that, and those tests say nothing of a magnet's slopes."}, "notes": ["The slopes leave out spin–orbit coupling, which can change them.", "The remaining notes are on the crystal's structure and ground state.", "Without a U, the gap in r²SCAN+rVV10 of a compound with moments on an open d shell can be several times too narrow.", "With spin–orbit coupling a gap in r²SCAN+rVV10 is usually too narrow, so it needn't be nearer the real one than the gap without.", "r²SCAN+rVV10 can choose the wrong magnetic order, or give one to a crystal that really has none."], "caution": "The crystal's structure or ground state is in some doubt; see the notes after the results.", "structure": {"cell": {"a": 4.222, "c": 20.557}, "sites": [["Zn", "3a", 0, 0, 0], ["Mn", "3a", 0, 0, 0.4881], ["Te", "3a", 0, 0, 0.6211], ["Se", "3a", 0, 0, 0.1193]], "relaxed_in": "r²SCAN+rVV10", "starting_structure": "a calculated one from the Alexandria database"}, "values": {"gap_slope_with_pressure_meV_per_GPa": -38.8, "gap_slope_with_log_volume_eV": 2.05, "least_direct_gap_slope_with_log_volume_eV": 1.41, "log_moment_slope_with_log_volume": 0.17, "hydrostatic_bulk_modulus_GPa": 52.9}, "ground_state": {"method": "r²SCAN+rVV10", "program": "dft", "energy_above_hull_meV_per_atom": 37, "band_gap_eV": 1.88, "band_gap_with_spin_orbit_eV": 1.66, "magnetic_order": "antiferromagnetic"}, "notes_on_the_results": {"notes": ["With 2% less and more volume (steps of 0.02 in ln V), and the shape and atoms relaxed, in the same magnetic order, the pressure changes by +1.10 and −1.01 GPa, which is a bulk modulus of 52.9 GPa. Each 1% of volume changes a by 0.32% and c by 0.37%.", "The r²SCAN+rVV10 gap changes by −43 meV when squeezed and by +40 meV when stretched, so dE/d ln V is 2.05 eV and dE/dP is −38.8 meV per GPa.", "The least direct gap changes by −30 meV when squeezed and by +27 meV when stretched, so its dE/d ln V is 1.41 eV and its dE/dP is −26.8 meV per GPa.", "The integral of the spin density's size, which is 1.20 μB per atom, changes by −0.35% when squeezed and by +0.33% when stretched, so d ln m/d ln V is 0.17.", "The remaining notes are on the crystal's structure and ground state.", "A non-collinear magnetic order, of which none was calculated, is likely to be lower.", "In its magnetic order, a distortion strains the crystal by up to 0.3%, which is averaged out in the structure that is given."]}, "run_times": {"this_property": ["r²SCAN+rVV10 relaxation in a fixed cell, 7 runs (8 atoms, 200 k-points, spin-polarised): from 15 s to 28 s (both of those: 4 steps) on 16 vCPUs (AMD EPYC), summing to 2.5 min.", "r²SCAN+rVV10 single point with band energies, 3 runs (8 atoms, 200 k-points, spin-polarised): from 14 s (bands at 29 k-points) to 18 s (bands at 53 k-points) on 16 vCPUs (AMD EPYC), summing to 50 s.", "Together these used 53 vCPU-minutes."]}}